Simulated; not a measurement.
{"material": "amorphous Si₈₁B₁₉ oxynitride with 55% N", "family": "silicate glasses and oxynitrides", "design": {"base": "Si", "second": "B", "second_percent": 19, "third": null, "third_percent": 0, "fourth": null, "fourth_percent": 0, "nitrogen": 55}, "nominal_atomic_percent": {"B": 7.62, "N": 32.95, "O": 26.96, "Si": 32.48}, "method": "One cell of this glass, which learned potentials quenched from the melt and DFT then relaxed. One cell's values scatter about the glass's. Springs kept the hot anions from pairing. So fast a quench leaves more disorder than a real glass has, and the composition may really crystallise or unmix. VASP then calculated the cells in r²SCAN+rVV10 at one k-point, without spin. A cell counts as relaxed if no force is over 0.15 eV/Å. A learned potential proposes how the ions follow a strain or a field, and directions in which it slides are pinned. That can leave one cell's modulus a fifth too high. The moduli are Voigt's averages, an upper bound. Neighbours are counted within 1.32 times the cation's usual distance to its three nearest anions, and their means are over the cations. The mean bond length averages each kind of bond's median. The formation energy is from the elements' crystals and molecules, whose runs had their own cutoff and k-meshes, with no correction. The electrons' responses are plain r²SCAN's. The spectrum is of independent electrons on a finer mesh, with the empty bands raised by HSE06's shift. Tauc's line is fitted where α is 30,000 to 200,000 per cm, and no gap is given where it ends well below the cells' lowest transitions. The index is at 633 nm, from ε∞ in a finite field, with that spectrum's dispersion.", "check_against_measurements": {"summary": "Against measurements on dense films and bulk glasses of oxides and oxynitrides, this method's mean error, and its root-mean-square error in a change, were: density 1% low and 5% (45 cases); Young's modulus 18% low and 21% (29 cases); index 1% high and 3% (34 cases); dielectric constant κ 3% low and 37% (76 cases); Tauc gap 13% low and 23% (31 cases, and 1 with no value). Over amorphous materials of all sorts, they were 1% high and 2% for 50 bond lengths, and 1% high and 13% for 53 coordination numbers. No formation energy or thermal conductivity was compared.", "properties": {"density": {"bar": "met", "least_change_taken_as_resolved": "12%"}, "Young's modulus": {"bar": "missed, with an error in a change of 21% (23% among films), against a bar of 11% and 64% for predicting no change", "least_change_taken_as_resolved": "26%"}, "refractive index": {"bar": "missed, with an error in a change of 4.1% among films, against a bar of 3.5% and 19% for predicting no change", "least_change_taken_as_resolved": "7%"}, "dielectric constant κ": {"bar": "missed, with an error in a change of 37% (45% among films), against a bar of 15% and 90% for predicting no change", "least_change_taken_as_resolved": "57%"}, "Tauc gap": {"bar": "missed, with an error in a change of 23%, against a bar of 9% and 39% for predicting no change", "least_change_taken_as_resolved": "26%"}, "mean bond length": {"bar": "missed, with an error in a change of 2.7% among films, against a bar of 2% and 22% for predicting no change", "least_change_taken_as_resolved": "4%"}, "mean coordination number": {"bar": "missed, with an error in a change of 13% (15% among films), against a bar of 10% and 69% for predicting no change", "least_change_taken_as_resolved": "17%"}}}, "caution": "Some of these results are doubtful; see the notes after them.", "atoms_in_the_cell": {"B": 7, "N": 33, "O": 27, "Si": 33}, "density_g_per_cm3": 2.449, "youngs_modulus_gpa": 137.094, "mean_coordination": 3.825, "mean_bond_length_angstrom": 1.66, "formation_energy_ev_per_atom": -1.757, "static_dielectric_constant": 5.301, "refractive_index": 1.708, "tauc_gap_ev": 5.313, "bulk_modulus_gpa": 87.041, "shear_modulus_gpa": 55.392, "electronic_dielectric_constant": 2.858, "hse06_gap_between_levels_at_gamma_ev": 4.856, "failures": [], "structure_from_the_learned_potential": {"cubic_cell_side_angstrom": 10.889, "positions_angstrom": {"B": [[8.15, 4.079, 10.311], [7.683, 10.242, 2.778], [5.292, 1.6, 1.826], [6.134, 1.144, 10.375], [1.607, 10.816, 1.437], [2.27, 7.934, 5.15], [5.779, 3.546, 1.809]], "N": [[4.494, 2.918, 2.03], [6.861, 4.368, 9.765], [8.642, 4.582, 0.731], [2.985, 6.336, 0.124], [10.348, 0.77, 9.575], [2.194, 2.61, 3.198], [8.319, 7.178, 8.649], [5.233, 0.664, 0.62], [2.829, 8.02, 9.27], [5.558, 6.771, 10.044], [9.261, 1.873, 1.145], [4.391, 4.226, 10.216], [0.222, 3.683, 2.194], [6.011, 4.949, 1.48], [7.892, 6.273, 3.2], [3.933, 4.107, 4.939], [9.019, 3.148, 9.596], [6.063, 2.204, 5.365], [7.022, 9.104, 9.65], [7.651, 7.152, 0.821], [0.646, 0.569, 6.668], [0.199, 3.557, 7.502], [2.867, 6.852, 4.679], [7.297, 8.958, 3.26], [0.791, 9.716, 8.9], [9.366, 9.322, 10.303], [3.156, 5.071, 2.317], [2.962, 10.567, 1.936], [7.544, 0.782, 10.257], [7.686, 0.599, 3.477], [0.717, 9.775, 0.979], [1.335, 5.033, 4.324], [6.578, 2.371, 1.788]], "O": [[4.462, 8.83, 0.455], [0.446, 7.345, 0.032], [5.598, 1.903, 9.362], [1.202, 1.188, 1.105], [1.129, 5.607, 9.174], [4.453, 9.149, 3.735], [9.304, 9.823, 7.64], [6.033, 7.415, 4.968], [1.624, 8.944, 5.587], [5.23, 3.8, 7.455], [10.551, 6.229, 7.188], [8.077, 10.175, 1.471], [2.805, 0.123, 4.761], [6.489, 4.874, 5.276], [5.04, 0.733, 3.256], [2.103, 3.518, 0.346], [2.954, 10.186, 7.389], [8.335, 6.673, 5.89], [3.14, 10.613, 10.014], [8.675, 3.252, 3.1], [1.372, 7.395, 2.485], [9.336, 1.965, 7.048], [2.255, 5.292, 6.926], [8.534, 4.624, 7.476], [9.801, 8.11, 2.234], [6.133, 10.258, 5.26], [0.065, 2.62, 4.899]], "Si": [[5.689, 5.197, 10.683], [5.473, 3.479, 9.033], [9.056, 1.628, 10.345], [7.569, 5.605, 1.643], [10.87, 2.179, 6.438], [5.486, 3.664, 5.79], [6.312, 0.855, 4.558], [2.032, 10.537, 6.11], [9.539, 3.491, 1.699], [9.396, 3.354, 7.973], [8.619, 8.877, 8.802], [10.834, 10.147, 10.356], [7.192, 6.238, 4.81], [7.132, 7.447, 10.06], [0.803, 5.148, 7.664], [10.617, 10.789, 8.049], [2.473, 9.638, 8.876], [7.882, 10.08, 10.765], [4.0, 10.397, 0.501], [0.326, 8.137, 1.45], [3.732, 10.594, 3.45], [2.111, 6.127, 3.156], [1.508, 2.69, 1.596], [3.565, 3.628, 3.252], [8.196, 7.786, 2.362], [2.698, 5.204, 5.394], [1.717, 6.851, 10.011], [0.831, 3.498, 3.786], [5.975, 8.899, 4.354], [4.073, 7.54, 10.414], [8.905, 6.205, 7.331], [8.046, 1.885, 2.414], [3.218, 4.687, 0.543]]}}, "structure_relaxed_by_dft": {"cubic_cell_side_angstrom": 10.875, "positions_angstrom": {"B": [[8.14, 4.085, 10.289], [7.672, 10.234, 2.78], [5.294, 1.575, 1.841], [6.131, 1.14, 10.363], [1.607, 10.798, 1.436], [2.289, 7.927, 5.141], [5.774, 3.524, 1.784]], "N": [[4.487, 2.902, 2.03], [6.849, 4.353, 9.743], [8.627, 4.586, 0.724], [2.984, 6.311, 0.116], [10.338, 0.769, 9.571], [2.18, 2.606, 3.202], [8.299, 7.177, 8.626], [5.236, 0.65, 0.619], [2.82, 8.002, 9.257], [5.546, 6.756, 10.02], [9.26, 1.887, 1.154], [4.383, 4.209, 10.199], [0.223, 3.701, 2.19], [5.999, 4.927, 1.461], [7.865, 6.272, 3.197], [3.922, 4.09, 4.941], [9.018, 3.155, 9.584], [6.048, 2.199, 5.352], [7.01, 9.101, 9.639], [7.631, 7.139, 0.817], [0.646, 0.573, 6.659], [0.197, 3.553, 7.487], [2.902, 6.848, 4.676], [7.264, 8.949, 3.248], [0.789, 9.698, 8.877], [9.351, 9.316, 10.287], [3.158, 5.062, 2.314], [2.964, 10.561, 1.929], [7.544, 0.793, 10.25], [7.702, 0.599, 3.488], [0.717, 9.757, 0.985], [1.343, 5.037, 4.323], [6.579, 2.353, 1.785]], "O": [[4.457, 8.806, 0.454], [0.44, 7.326, 0.037], [5.591, 1.889, 9.34], [1.189, 1.182, 1.11], [1.113, 5.584, 9.178], [4.43, 9.136, 3.746], [9.282, 9.825, 7.624], [6.015, 7.405, 4.977], [1.618, 8.931, 5.564], [5.212, 3.793, 7.441], [10.54, 6.224, 7.183], [8.076, 10.155, 1.475], [2.814, 0.143, 4.757], [6.476, 4.867, 5.27], [5.056, 0.719, 3.244], [2.092, 3.501, 0.343], [2.96, 10.164, 7.368], [8.326, 6.676, 5.877], [3.131, 10.592, 9.995], [8.656, 3.276, 3.098], [1.372, 7.387, 2.492], [9.318, 1.957, 7.041], [2.257, 5.307, 6.926], [8.52, 4.619, 7.458], [9.781, 8.096, 2.237], [6.131, 10.24, 5.26], [0.047, 2.626, 4.887]], "Si": [[5.678, 5.187, 10.658], [5.463, 3.465, 9.018], [9.055, 1.636, 10.338], [7.55, 5.597, 1.644], [10.853, 2.177, 6.423], [5.47, 3.658, 5.779], [6.317, 0.849, 4.555], [2.03, 10.523, 6.093], [9.529, 3.509, 1.697], [9.383, 3.351, 7.96], [8.602, 8.873, 8.787], [10.826, 10.129, 10.341], [7.177, 6.231, 4.806], [7.113, 7.442, 10.04], [0.805, 5.14, 7.659], [10.601, 10.784, 8.038], [2.469, 9.619, 8.853], [7.873, 10.076, 10.756], [3.996, 10.379, 0.495], [0.325, 8.124, 1.454], [3.726, 10.587, 3.44], [2.131, 6.127, 3.16], [1.496, 2.683, 1.601], [3.56, 3.613, 3.251], [8.172, 7.784, 2.35], [2.704, 5.211, 5.394], [1.713, 6.833, 10.002], [0.826, 3.51, 3.783], [5.954, 8.884, 4.354], [4.063, 7.52, 10.398], [8.894, 6.201, 7.316], [8.047, 1.891, 2.424], [3.213, 4.665, 0.546]]}}, "notes_on_the_results": {"known_limit": "Over the 6 cells of amorphous Si₈₁B₁₉ oxynitride with 55% N, 4 of the 46 B atoms have only two neighbours. The learned potential's fast quench often leaves such atoms, so boron's coordination here, and the properties that depend on it, needn't be a real glass's."}, "run_times": ["melt and quench on the learned potential PET-MAD-S 1.6 (with VASP's single points, to correct its pressure), 5 runs (97 to 102 atoms): 7,801 to 8,341 s each on 4 vCPUs (AMD EPYC).", "r²SCAN+rVV10 relaxation in VASP, 6 runs (97 to 102 atoms): 201 to 651 s each on 16 vCPUs (AMD EPYC, Intel Xeon).", "r²SCAN response to a field in VASP, 4 runs (97 to 102 atoms): 838 to 1,779 s each on 16 vCPUs (AMD EPYC).", "r²SCAN+rVV10 force constants in VASP, 4 runs (97 to 102 atoms): 229 to 517 s each on 16 vCPUs (AMD EPYC, Intel Xeon).", "r²SCAN+rVV10 elastic constants in VASP, 6 runs (97 to 102 atoms): 456 to 987 s each on 16 vCPUs (AMD EPYC, Intel Xeon).", "HSE06 levels in VASP, 4 runs (97 to 102 atoms): 104 to 179 s each on 16 vCPUs (AMD EPYC).", "r²SCAN optical spectrum in VASP, 4 runs (97 to 102 atoms): 259 to 570 s each on 16 vCPUs (AMD EPYC, Intel Xeon).", "melt and quench on the learned potential PET-MAD-S 1.6 (100 atoms): 8,391 s on 4 vCPUs (AMD EPYC)."]}